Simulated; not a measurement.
{"formula": "Rb2S", "space_group": "Pnma", "property": "dielectric response", "method": {"name": "r²SCAN perturbation theory for the field, and r²SCAN+rVV10 finite displacements for the vibrations, at 0 K", "program": "dft", "known_error": "In our tests against measurements, in r²SCAN, electronic permittivities of main-group and closed-shell compounds were typically 4% too high (65 crystals), and static ones under 20 were 4% off (85, mostly measured at room temperature)."}, "notes": ["The indices and the reflectance, at normal incidence, hold well below the gap and above the vibrations, and the polarisability is by Clausius and Mossotti's relation. A single permittivity is a mean over directions, and the single index and the reflectance follow from the mean electronic permittivity. The principal indices are listed lowest first, and the birefringence is their spread.", "Tensors have x along a and y in the plane of a and b, and a Born tensor is that of the atom at its site's listed position, with a row for each direction of the field. An element's sites are numbered in the structure's order.", "The listed frequencies are harmonic, at Γ and transverse, with each degenerate set given once. Stability away from Γ wasn't calculated.", "The remaining notes are on the crystal's structure and ground state.", "The gap in r²SCAN+rVV10 is typically 20 to 30% too narrow, by our tests."], "structure": {"cell": {"a": 8.141, "b": 5.066, "c": 9.916}, "sites": [["Rb", "4c", 0.0254, 0.25, 0.1759], ["Rb", "4c", 0.1501, 0.25, 0.5743], ["S", "4c", 0.2473, 0.25, 0.889]], "relaxed_in": "r²SCAN+rVV10", "starting_structure": "a calculated one from the Materials Project"}, "values": {"static_permittivity": 7.95, "electronic_permittivity": 3.32, "ionic_permittivity": 4.63, "refractive_index": 1.82, "principal_refractive_indices": [1.814, 1.821, 1.83], "birefringence": 0.015, "reflectance_below_the_gap": 0.085, "electronic_polarisability_Å3_per_formula_unit": 10.6, "static_permittivity_tensor": [[8.51, 0, 0], [0, 7.72, 0], [0, 0, 7.61]], "electronic_permittivity_tensor": [[3.32, 0, 0], [0, 3.29, 0], [0, 0, 3.35]], "born_charges_e": [{"site": "Rb1", "mean": 1.12, "tensor": [[1.1, 0, 0.02], [0, 1.17, 0], [0.03, 0, 1.09]]}, {"site": "Rb2", "mean": 1.0, "tensor": [[1.02, 0, -0.04], [0, 0.94, 0], [-0.04, 0, 1.04]]}, {"site": "S", "mean": -2.12, "tensor": [[-2.12, 0, 0.01], [0, -2.12, 0], [-0.06, 0, -2.14]]}], "infrared_active_frequencies_cm-1": [47, 47, 74, 77, 79, 96, 103, 130, 140, 153, 176, 200], "permittivity_that_each_adds": [0.22, 0.22, 0.43, 0.04, 0.3, 0.0, 0.01, 1.42, 0.29, 1.04, 0.61, 0.04], "other_optical_frequencies_cm-1": [34, 48, 53, 55, 58, 64, 64, 69, 69, 70, 78, 85, 89, 100, 134, 153, 153, 155, 165, 179, 199], "highest_polar_longitudinal_frequency_cm-1": 229}, "ground_state": {"method": "r²SCAN+rVV10", "program": "dft", "energy_above_hull_meV_per_atom": 0, "magnetic_order": "none"}, "notes_on_the_results": {"notes": ["Of the 4.63 that the ions add to the mean permittivity, 1.42 comes from the vibration at 130 cm⁻¹ (kinetic energy 82% S and 18% Rb), 1.04 from that at 153 cm⁻¹ (79% S and 21% Rb) and 0.61 from that at 176 cm⁻¹ (80% S and 20% Rb). The lowest vibration that adds 0.1 or more is at 47 cm⁻¹ (96% Rb), and adds 0.22. The polar vibrations' mean frequency, weighted by what each adds and taken over inverse squares, is 97 cm⁻¹.", "The lowest optical vibration's kinetic energy is 84% Rb and 16% S, and the highest one's 95% S.", "The structure's symmetry forbids piezoelectricity."]}, "run_times": {"this_property": ["r²SCAN+rVV10 finite-difference Γ-point phonons with their ground state (12 atoms, 54 k-points): 43 s on 16 vCPUs (AMD EPYC).", "r²SCAN DFPT permittivity and Born charges with their ground state (12 atoms, 54 k-points, further k-points of its own for the field's response): 78 s on 4 vCPUs (AMD EPYC).", "Together these used 17 vCPU-minutes."]}}